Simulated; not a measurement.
{"formula": "Lu6IrO12", "space_group": "R-3", "property": "lattice thermal conductivity", "of": {"temperature_K": 300}, "method": {"name": "the phonons' Boltzmann equation with three-phonon, four-phonon and isotope scattering but none by spins, and wave-like tunnelling between branches, on forces from r²SCAN", "program": "The DFT code, phono3py 4.13 and FourPhonon 1.3, with our own scripts for the force constants", "known_error": "In our test of r²SCAN near 300 K on 44 crystals that are bonded in three dimensions, it lay typically 13% above single crystals' measured values and 50% above polycrystals', and one in ten was off by a factor of 2. None of those was a metal or a magnet, or held hydrogen."}, "notes": ["The crystal is taken as perfectly ordered, and any mixing of its elements on one kind of site, as in a solid solution, would usually lower the conductivity, and greatly if their masses differ widely.", "The conductivity is a mean over directions, for the perfect lattice as it is at 0 K, whether or not that survives to this temperature.", "The force constants were fitted to the forces in 38 randomly displaced supercells, with Born charges found by perturbation theory with PBEsol+U, on the crystal as relaxed in that, with a U of 2.5 eV on Ir.", "The strongest bonds set the cubic forces' share, which says little of a loosely held atom.", "The carriers' medians are weighted by the heat that each mode carries, and that of the free path needn't be the product of the other two. These medians follow whichever modes still carry the heat, so more scattering can raise them.", "Branches are counted from the lowest at each wavevector.", "The phonons' mesh has 375 wavevectors, and a listed mode's share of the heat is that of all its equivalent wavevectors together. The modes nearest Γ also stand for the longer waves that the mesh misses, so their shares, and those of the lowest frequencies, depend on the mesh.", "Tunnelling between branches is in the conductivity, and is left out of the shares of the heat and of the medians.", "The grains' walls are taken to scatter every phonon. The values by axis within one grain have the bulk crystal's tunnelling.", "The heat capacity and the diffusivity too are the vibrations' alone.", "Wavevectors q are in the reciprocal axes of the conventional cell. After ≡ comes the shortest equivalent one.", "The values leave out spin–orbit coupling.", "The remaining notes are on the crystal's structure and ground state.", "With spin–orbit coupling a gap in r²SCAN is usually too narrow, so it needn't be nearer the real one than the gap without.", "The magnetic orders were compared without spin–orbit coupling, which is strong on Ir, and can change which is lowest.", "r²SCAN can choose the wrong magnetic order, or give one to a crystal that really has none."], "caution": "The crystal's structure or ground state is in some doubt; see the notes after the results.", "values": {"conductivity_W_per_m_K": 4.1, "conductivity_by_axis_W_per_m_K": {"a": 3.7, "b": 3.7, "c": 4.9}, "isotopically_pure_conductivity_W_per_m_K": 4.1, "conductivity_in_100_nm_grains_W_per_m_K": 2.8, "conductivity_by_axis_within_one_100_nm_grain_W_per_m_K": {"a": 2.5, "b": 2.5, "c": 3.3}, "frequency_below_which_heat_is_carried_in_100_nm_grains_cm-1": {"50%": 60, "90%": 238}, "percent_of_heat_by_the_lowest_three_branches_in_100_nm_grains": 64, "lattice_thermal_diffusivity_mm2_per_s": 1.6, "isochoric_heat_capacity_MJ_per_m3_K": 2.58, "heat_carriers": {"median_free_path_nm": 45, "median_speed_km_per_s": 2.5, "median_lifetime_ps": 15, "percent_of_heat_capacity_that_carries_half_the_heat": 0.52}, "frequency_below_which_heat_is_carried_cm-1": {"50%": 52, "90%": 143}, "percent_of_heat_by_frequency_cm-1": {"0 to 50": 49, "50 to 100": 31, "100 to 150": 10, "150 to 200": 2, "200 to 250": 1, "250 to 300": 0, "300 to 350": 1, "350 to 400": 1, "over 400": 4}, "percent_of_heat_by_branch": {"1": 17, "2": 36, "3": 23, "4": 1, "5": 1, "6": 1, "7 to 57": 20}, "modes_that_carry_the_most_heat": [{"branch": 2, "at": "q = (1/5, 0, 0)", "equivalent_wavevectors": 6, "frequency_cm-1": 23, "speed_km_per_s": 2.9, "lifetime_ps": 100, "percent_of_heat": 11.2}, {"branch": 3, "at": "q = (0, 1/5, 1/5)", "equivalent_wavevectors": 6, "frequency_cm-1": 56, "speed_km_per_s": 4.9, "lifetime_ps": 20, "percent_of_heat": 5.4}, {"branch": 3, "at": "q = (1/5, 0, 0)", "equivalent_wavevectors": 6, "frequency_cm-1": 40, "speed_km_per_s": 4.8, "lifetime_ps": 16, "percent_of_heat": 5.0}, {"branch": 3, "at": "q = (0, 0, 1/5)", "equivalent_wavevectors": 2, "frequency_cm-1": 38, "speed_km_per_s": 5.1, "lifetime_ps": 32, "percent_of_heat": 3.8}, {"branch": 3, "at": "q = (1/5, 0, 1/5)", "equivalent_wavevectors": 6, "frequency_cm-1": 54, "speed_km_per_s": 4.5, "lifetime_ps": 14, "percent_of_heat": 3.3}, {"branch": 2, "at": "q = (1/5, 0, 1/5)", "equivalent_wavevectors": 6, "frequency_cm-1": 31, "speed_km_per_s": 2.7, "lifetime_ps": 35, "percent_of_heat": 2.9}, {"branch": 2, "at": "q = (0, 0, 1/5)", "equivalent_wavevectors": 2, "frequency_cm-1": 21, "speed_km_per_s": 2.9, "lifetime_ps": 64, "percent_of_heat": 2.5}, {"branch": 1, "at": "q = (0, 0, 1/5)", "equivalent_wavevectors": 2, "frequency_cm-1": 21, "speed_km_per_s": 2.9, "lifetime_ps": 64, "percent_of_heat": 2.5}], "heat_capacity_weighted_anharmonic_linewidth_percent_of_frequency": 2.1, "cubic_forces_at_classical_thermal_displacements_percent_of_harmonic": 14, "four_phonon_percent_of_heat_carrying_phonons_scattering": 14, "tunnelling_percent_of_conductivity": 10}, "structure": {"cell": {"a": 9.59, "c": 9.107}, "sites": [["Lu", "18f", 0.0408, 0.2541, 0.6431], ["Ir", "3a", 0, 0, 0], ["O", "18f", 0.0311, 0.2217, 0.399], ["O", "18f", 0.0381, 0.1879, 0.8871]], "relaxed_in": "r²SCAN", "starting_structure": "a guess, made by putting other elements into another crystal's structure, and relaxing or resizing it with learned potentials"}, "ground_state": {"method": "r²SCAN", "program": "dft", "energy_above_hull_meV_per_atom": 0, "magnetic_order": "antiferromagnetic"}, "notes_on_the_results": {"notes": ["The forces are those of the antiferromagnetic state that was calculated, at 0 K. Its spins then have less symmetry than the crystal, so the fit averages the force constants over their domains, and misses the harmonic forces by 0.2%. Heat that the spins carry is left out, and so is their scattering of phonons. That scattering would lower the lattice's part, above all where the spins are disordered. In our test at 300 K, MnF₂, MnO and MnTe, and NiO and Fe₂O₃ with a U, came out at 0.7 to 1.4 times their measured conductivities, but Cr₂O₃ at 3.4 times.", "The conductivity would be 16% higher without four-phonon scattering, and unchanged in the relaxation-time approximation.", "Our own correction for the longest sound waves, which phono3py's mesh samples poorly, gives 16% of the conductivity.", "Tunnelling isn't calculated again for the mean values without four-phonon scattering, with one isotope of each element and in grains, but is held at 0.40 W/(m K).", "By the fitted force constants, the lowest optical mode at Γ is 84 cm⁻¹, with 94% of its kinetic energy on Lu; and the lowest mode of the waves that double the cell, at q = (0, 1/2, 1) ≡ (1/2, 1/2, 0), is 50 cm⁻¹, moving the atoms mostly perpendicular to c, with 87% of its kinetic energy on Lu and 13% on O.", "A separate calculation of its harmonic spectrum, by frozen waves, found no imaginary mode at its own wavevectors.", "The remaining notes are on the crystal's structure and ground state.", "The ground state's band edges weren't searched for again with spin–orbit coupling, so its gap with that may be too wide.", "Without a U, the gap in r²SCAN of a compound with moments on an open d shell can be several times too narrow."]}, "run_times": {"this_property": ["Drawing of randomly displaced supercells: 3 s on 4 vCPUs (Intel Xeon).", "r²SCAN single point, 42 runs (spin-polarised): from 79 s (152 atoms, 3 k-points) to 7.9 min (190 atoms, 6 k-points) on 16 vCPUs (AMD EPYC), summing to 2.1 h.", "PBEsol+U single point, 3 runs (38 atoms, spin-polarised): from 21 s (24 k-points) to 77 s (100 k-points) on 16 vCPUs (AMD EPYC), summing to 2.8 min.", "PBEsol+U relaxation (38 atoms, 40 k-points, spin-polarised, 5 steps): 42 s on 16 vCPUs (AMD EPYC).", "PBEsol+U single point with band energies, 3 runs (38 atoms, 100 k-points, spin-polarised): from 88 s (bands at 38 k-points) to 2.5 min (bands at 85 k-points) on 16 vCPUs (AMD EPYC), summing to 5.9 min.", "PBEsol+U DFPT permittivity and Born charges with their ground state (38 atoms, 100 k-points, spin-polarised): 3.9 h on 32 vCPUs (Intel Xeon).", "phono3py and FourPhonon, phonon Boltzmann transport with three-phonon scattering and randomly sampled four-phonon processes, after a fit of force constants to given forces (19 atoms, 375 three-phonon q-points): 3.9 min on 16 vCPUs (AMD EPYC).", "Together these used 161 vCPU-hours."]}}